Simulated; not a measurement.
{"formula": "Cs2H3AsSeO8", "space_group": "P-1", "property": "refractive index and optical absorption", "method": {"name": "r²SCAN by independent particles, moved to HSE06's gap, without excitons, local fields, phonons or spin–orbit coupling", "program": "dft", "known_error": "In our tests on 54 crystals with direct gaps over 1.2 eV, it missed the refractive index measured below the gap by 3% on average, while Abbe numbers were about a quarter too high, and absorption near the edge was often only half the measured."}, "notes": ["The onsets share the error of HSE06's gap. In our tests on 19 crystals other than halides to which it gave over 6 eV, HSE06 missed the measured gap, mostly an edge of absorption, by 0.65 eV on average, and was usually too narrow.", "The remaining notes are on the crystal's structure and ground state.", "The gap in r²SCAN is typically 20 to 30% too narrow, by our tests."], "values": {"refractive_index_at_long_wavelengths": 1.58, "electronic_permittivity": 2.49, "refractive_index_at_589_nm": 1.59, "refractive_index_at_589_nm_by_polarisation": {"at 30° from a": 1.57, "at 48° from c": 1.59, "at 44° from c": 1.62}, "birefringence_at_long_wavelengths": 0.042, "birefringence_at_589_nm": 0.044, "abbe_number": 60, "onset_of_direct_absorption_at_1_per_μm_eV": 6.49, "onset_above_band_gap_eV": 0.4, "onset_of_direct_absorption_at_10_per_μm_eV": 7.36, "direct_absorption_at_589_nm_per_μm": 0, "efficiency_of_an_ideal_solar_cell_0.5_μm_thick_by_direct_absorption_percent": 0.0}, "structure": {"cell": {"a": 7.99, "b": 8.052, "c": 8.065, "alpha": 88.03, "beta": 88.88, "gamma": 79.35}, "sites": [["Cs", "2i", 0.1125, 0.2789, 0.6594], ["Cs", "2i", 0.3793, 0.2269, 0.1675], ["H", "1a", 0, 0, 0], ["H", "1h", 0.5, 0.5, 0.5], ["H", "2i", 0.231, 0.8794, 0.6186], ["H", "2i", 0.2633, 0.6163, 0.05], ["As", "2i", 0.1046, 0.7488, 0.8327], ["Se", "2i", 0.3827, 0.7514, 0.3313], ["O", "2i", -0.0014, 0.339, 0.3025], ["O", "2i", 0.0151, 0.1446, 0.017], ["O", "2i", 0.2244, 0.8877, 0.7429], ["O", "2i", 0.247, 0.9016, 0.421], ["O", "2i", 0.2546, 0.5937, 0.9295], ["O", "2i", 0.2818, 0.6139, 0.2506], ["O", "2i", 0.4899, 0.3527, 0.5186], ["O", "2i", 0.498, 0.1685, 0.8036]], "relaxed_in": "r²SCAN", "starting_structure": "a calculated one from the Materials Project"}, "ground_state": {"method": "r²SCAN", "program": "dft", "energy_above_hull_meV_per_atom": 4, "magnetic_order": "none"}, "notes_on_the_results": {"notes": ["Every transition is moved up by 1.24 eV, which makes the least direct gap 6.14 eV, as in HSE06. The band gap in HSE06 is 6.08 eV, and without phonons nothing is absorbed between the two.", "The transition across r²SCAN's least direct gap, at Γ, is forbidden or nearly so: its Kane energy 2|p|²/m is under 0.01 eV. The first transition at that point whose mean Kane energy is 1 eV or more lies 0.92 eV higher.", "Direct absorption that is under 1 per μm, but can still matter in a thick piece, begins at the least direct gap of 6.14 eV.", "Some polarisation reaches 1 per μm at 6.38 eV, and at 6.97 eV all of them do, a spread of 0.59 eV. The first polarisation lies at 41° from c and the last at 38° from a, 82° apart.", "Up to 13 eV, the mean ε₂, smoothed by 0.1 eV, has peaks of 2.1 at 8.2 eV and 2.3 at 10.1 eV."]}, "run_times": {"this_property": ["HSE06 single point with band energies (30 atoms, 12 k-points, bands at 6 k-points): 33 s on 16 vCPUs (Intel Xeon).", "r²SCAN single point with independent-particle optics (30 atoms, 36 k-points, 18-point k-mesh for the optics, 203 bands, k·p interpolation between the k-points): 54 s on 16 vCPUs (Intel Xeon).", "r²SCAN single point with independent-particle optics (30 atoms, 36 k-points, 1 k-point for the optics, 62 empty bands): 29 s on 16 vCPUs (Intel Xeon).", "Together these used 31 vCPU-minutes."]}}